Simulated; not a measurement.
{"formula": "Y2MgRh2", "space_group": "C2/c", "property": "orbital make-up of the electronic states", "method": {"name": "r²SCAN, with Löwdin's projections of the states", "program": "our DFT code", "known_error": "In our tests on 61 crystals, our DFT code and VASP agreed within 0.05 eV on a centre and 1 point on a share nine times in ten, but another choice of orbitals often changes a share by 10 to 60% of itself, and typically moves a centre by 0.1 eV, or by 0.3 for an early metal's d and 0.7 for a metal's p."}, "notes": ["Our DFT code projects the states on free atoms' orbitals, made orthogonal by Löwdin's method, and our own script averages over energy, so counts and shares are approximate.", "A shell's centre is the mean energy of the middle 80% of its filled states, over all its element's atoms, and its marks are the means around their 10% and 90% points. Its count includes its share of the bonds, so a formally empty shell has one too.", "Energies are from the Fermi level, and states are counted down to −12 eV, or −17 for Y 4d. A shell may have gaps between its marks, so its centre is a mean and needn't be a level. Weight in a distant band can pull a mark far out, and the centre too.", "Densities of states are of both spins, and are converged to about 5%, except beside narrow peaks and in dips. Those at the Fermi level are averaged over about 0.1 eV, so beside a steep edge they take in its tail.", "The rest of the states lies in shells that aren't named, such as most elements' outer s, or in no orbital, as between the atoms. Most metals' empty p shells aren't projected on, so their neighbours' counts and shares take in part of that weight.", "The d shell of Y is wide enough to take in part of the neighbours' states, so its weight in the filled states and at the Fermi level can be too high."], "structure": {"cell": {"a": 10.31, "b": 5.43, "c": 7.888, "beta": 107.73}, "sites": [["Y", "8f", 0.1473, 0.1492, 0.1494], ["Mg", "4e", 0, 0.6361, 0.25], ["Rh", "8f", 0.1364, 0.3487, 0.5133]], "relaxed_in": "r²SCAN", "starting_structure": "a calculated one from the Alexandria database"}, "values": {"filled_shells": {"Y 4d": {"electrons_per_atom": 2.0, "centre_eV": -2.2, "lower_mark_eV": -3.7, "upper_mark_eV": -0.4}, "Rh 4d": {"electrons_per_atom": 8.6, "centre_eV": -2.35, "lower_mark_eV": -3.4, "upper_mark_eV": -1.2}}, "states_at_the_fermi_level_per_eV_per_atom": 0.51, "mean_states_per_eV_per_atom_in_ranges_from_the_fermi_level": {"−1.5 to 0 eV": 0.68, "−0.3 to 0 eV": 0.5, "0 to 0.3 eV": 0.47, "0 to 1.5 eV": 0.71}, "shares_at_the_fermi_level_percent": {"Y 4d": 46, "Rh 4d": 24, "the rest": 30}, "states_at_the_fermi_level_per_eV_per_atom_of_its_element": {"Y 4d": 0.58, "Rh 4d": 0.31}}, "ground_state": {"method": "r²SCAN", "program": "our DFT code", "energy_above_hull_meV_per_atom": 33, "magnetic_order": "none"}, "notes_on_the_results": {"notes": ["Within 1.5 eV of the Fermi level the density of states, per eV and atom and averaged over about 0.1 eV, is highest (1.24) at −1.15 eV. Within 1.5 eV of the Fermi level it is lowest (0.44) at −0.30 eV.", "The remaining notes are on the crystal's structure and ground state.", "Another structure of this formula, one from Alexandria in space group Immm, lies 32 meV per atom below the crystal."]}, "run_times": {"this_property": ["Our DFT code, r²SCAN single point with density of states (10 atoms, 320 k-points, 1,764-point k-mesh for the density of states): 73 s on 16 vCPUs (Intel Xeon)."]}}